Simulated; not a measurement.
{"material": "amorphous SiO₂/largely crystalline HfO₂ with an oxide layer of 75% Li and 25% Pr", "family": "dipole layers between amorphous silica and largely crystalline hafnia", "design": {"dopant": "Pr", "codopant": "Li", "share": 75}, "added_cations_1e14_per_cm2": {"Li": 5.44, "Pr": 1.81}, "method": "Learned potentials made this structure. NEP89 quenched the two films, and PET-MAD relaxed them, and then, with every mass set to 25 u, melted the middle of the stack at 5000 K, held it at 3200 K for 4.5 ps, cooled it to 1400 K in 9 ps and then to 100 K, and relaxed it. r²SCAN in our DFT code at 500 eV (PAW, Γ point, dipole correction) then relaxed it for up to 12 steps, towards 0.12 eV/Å. Atoms tagged 0 stayed where the potentials put them, and those tagged 2 moved as one body. The undoped stacks' and crystalline oxides' values were calculated beforehand in our DFT code, with the same PAW files. A threshold shift is the vacuum step of a blank, which is the same stack with a layer of HfO₂, less this stack's. The learned potential is poor for open 4f shells, so it melted La in place of Pr, and only the DFT relaxation tells the two apart. There Pr is trivalent, with its 4f electrons held in the core, so their levels are left out of the gap.", "check_against_measurements": "This method missed its check: for six elements, differences between mean shifts were 0.32 V off, where 0.25 was allowed and predicting no change gives 0.44. That supports a large change's direction, and not its size. The other quantities are unchecked. No measured shift was compared for Li. No measured shift was compared for Pr.", "limits": "There is no silicon channel, gate metal or fixed charge, and the layer was put at the interface by hand. The potentials have no explicit long-range electrostatics. PET-MAD's energies favour large dipoles more than r²SCAN's do, so it probably exaggerates differences between layers. The slab's free faces can set its gap. The melt's height is fixed by an assumed volume for each oxide, which the added thickness mostly repeats.", "note": "This is one small glass. Its step scatters from glass to glass by 0.6 to 1.2 V, depending on the layer, so only the mean of many is a prediction. A state's shares are as our DFT code divides it among the atoms, and another division would give other shares.", "caution": "Some of these results are doubtful; see the notes after them.", "zero_of_the_shifts": "The blank only adds HfO₂ to HfO₂, which should shift nothing, yet its vacuum step lies 0.26 ± 0.05 V from that of the stack with no layer, for an unknown cause. So the zero of these shifts is unsure by about that much, and those from the blank were mostly more negative than the measured ones.", "threshold_shift_of_all_cells_V": {"mean": -0.906, "standard_error": 0.068, "cells": 128, "mean_from_the_stack_with_no_layer": -0.641}, "r2SCAN": {"vacuum_step_hafnia_less_silica_eV": -1.198, "slab_gap_eV": 4.148, "highest_filled_state_shares": {"Si": 0.01, "O": 0.93, "Hf": 0.04, "Li": 0.02, "Pr": 0.0}, "lowest_empty_state_shares": {"Si": 0.0, "O": 0.39, "Hf": 0.6, "Li": 0.0, "Pr": 0.0}, "threshold_shift_V": -0.58, "largest_force_left_eV_per_angstrom": 0.172, "dopants": {"Li": {"effective_coordination_number": 3.13, "oxygen_bond_angstrom": 1.958, "share_of_its_oxygens_on_Si": 0.68, "share_of_its_oxygens_on_Hf": 0.63}, "Pr": {"effective_coordination_number": 5.15, "oxygen_bond_angstrom": 2.41, "share_of_its_oxygens_on_Si": 0.6, "share_of_its_oxygens_on_Hf": 0.6}}, "Si_O_Si_bridges": 39, "oxygens_on_one_Si": 18, "O_O_bonds": 0}, "structure_from_the_learned_potentials": {"cell_angstrom": [10.5, 10.5, 28.0], "elements": "Si O O Si O O O O O O O O O O Si O O O O Si O Si O Si O O O Si O O Si O Si Si O O O O O Si O O Si Si Si Si Si O O O O O O Si Si O O O Si Si Si Si O O O O O O Si Si O O O O O Hf O O Hf Hf O O O Hf Hf O Hf O Hf O O Hf O O O O O O O O O O Hf Hf O Hf O Hf Hf Hf O O Hf O O O O O O O O Hf O O O O O O Hf O O Hf O Hf Hf O Hf O Hf Hf Hf O O O Li O O O Li Li Pr Li O Li Pr O Li O", "tags": "01100000110010110111111101010010011001101110101111100110110000110000011012222112121222122211122222122121112111112111221112112121122211112221212211111111111111", "positions_angstrom": [[5.218, 5.362, 8.014], [4.118, 3.776, 15.39], [7.959, 3.872, 9.411], [4.324, 3.213, 6.125], [1.137, 1.319, 5.941], [6.629, 0.207, 6.143], [0.399, 10.289, 8.095], [4.559, 6.758, 7.455], [4.814, 7.306, 11.188], [6.444, 3.036, 15.058], [2.836, 3.386, 5.483], [2.194, 7.564, 6.671], [0.573, 8.437, 10.257], [7.838, 1.337, 8.261], [1.496, 2.086, 9.245], [7.857, 1.041, 10.751], [4.456, 1.588, 6.254], [8.987, 9.693, 9.376], [1.772, 8.322, 14.868], [0.432, 7.57, 14.391], [5.302, 5.304, 9.621], [3.853, 10.275, 9.238], [2.632, 0.848, 9.183], [7.513, 1.516, 12.298], [0.028, 6.51, 5.523], [5.718, 9.248, 12.802], [10.154, 7.907, 7.676], [10.271, 8.671, 11.705], [5.563, 3.87, 5.249], [4.366, 4.037, 7.548], [0.124, 4.638, 15.564], [4.326, 9.26, 6.302], [7.028, 4.199, 5.951], [8.678, 5.212, 8.967], [7.846, 6.675, 9.173], [3.38, 8.829, 8.667], [7.637, 2.713, 6.159], [4.346, 9.969, 10.731], [8.732, 8.054, 11.502], [1.472, 2.885, 6.22], [3.311, 6.356, 13.986], [7.058, 5.967, 11.585], [8.265, 6.709, 10.766], [0.607, 7.782, 6.353], [3.196, 7.91, 14.195], [0.201, 0.11, 6.474], [4.535, 8.781, 11.827], [4.814, 4.738, 12.187], [5.9, 4.969, 16.884], [0.338, 7.585, 12.782], [4.318, 1.226, 14.476], [1.792, 2.91, 7.811], [9.182, 0.542, 6.162], [5.463, 5.814, 11.176], [8.857, 0.815, 9.484], [9.522, 5.233, 7.572], [8.709, 2.56, 12.612], [1.724, 2.871, 10.596], [10.381, 8.952, 8.908], [7.81, 1.194, 6.659], [5.103, 0.162, 6.695], [3.623, 8.076, 7.242], [10.3, 1.641, 9.552], [7.486, 0.588, 13.67], [5.194, 0.178, 8.303], [0.514, 9.245, 5.638], [6.644, 5.122, 7.246], [0.252, 3.848, 5.746], [9.777, 5.136, 5.985], [5.472, 3.555, 16.3], [0.48, 6.063, 14.927], [8.309, 4.967, 5.263], [9.101, 10.209, 16.985], [5.603, 8.632, 20.926], [5.604, 5.913, 20.742], [2.106, 7.167, 22.324], [2.105, 5.914, 20.742], [6.042, 2.177, 12.153], [9.307, 5.736, 18.495], [5.601, 1.912, 22.315], [7.409, 5.095, 19.093], [3.851, 0.619, 22.68], [3.92, 10.25, 18.987], [7.352, 9.75, 21.212], [0.353, 4.505, 21.229], [2.1, 3.387, 20.933], [3.955, 8.551, 17.454], [7.349, 3.059, 22.749], [9.1, 1.912, 22.318], [9.102, 3.39, 20.937], [10.006, 3.714, 14.417], [2.493, 2.25, 15.336], [9.833, 8.39, 15.228], [7.352, 8.314, 22.746], [2.096, 0.663, 20.729], [9.106, 5.918, 20.748], [9.099, 0.665, 20.729], [2.104, 8.634, 20.925], [4.254, 8.672, 15.226], [0.35, 3.058, 22.751], [5.601, 0.661, 20.728], [1.517, 3.997, 16.138], [3.852, 4.502, 21.222], [1.95, 0.5, 18.577], [0.49, 4.728, 19.13], [5.541, 5.861, 18.601], [3.854, 8.315, 22.744], [2.33, 6.11, 18.655], [4.793, 3.056, 13.467], [5.62, 10.103, 14.574], [5.571, 10.199, 16.934], [3.849, 4.752, 19.066], [5.603, 7.166, 22.325], [9.469, 5.585, 10.482], [2.627, 1.695, 17.224], [0.844, 1.413, 14.725], [7.349, 0.617, 22.685], [3.856, 5.87, 22.697], [7.312, 10.005, 19.052], [2.015, 9.4, 17.302], [0.305, 1.811, 18.472], [3.853, 9.75, 21.208], [3.693, 7.494, 19.187], [9.512, 4.685, 16.772], [7.354, 5.871, 22.702], [0.578, 6.994, 18.063], [9.104, 8.636, 20.934], [8.732, 7.581, 17.772], [9.127, 0.843, 18.675], [5.603, 3.386, 20.93], [0.361, 5.871, 22.705], [2.099, 1.912, 22.316], [5.859, 7.664, 17.755], [5.769, 0.957, 18.495], [7.347, 8.912, 17.201], [3.217, 6.69, 16.938], [0.354, 9.752, 21.21], [0.348, 0.617, 22.685], [9.106, 7.169, 22.33], [0.067, 8.696, 17.172], [7.352, 4.504, 21.227], [5.156, 2.511, 17.49], [3.85, 3.06, 22.746], [0.357, 8.315, 22.744], [8.506, 9.312, 14.046], [3.21, 8.711, 12.755], [7.144, 9.005, 15.268], [0.205, 9.792, 19.053], [8.508, 4.027, 11.31], [3.116, 5.416, 15.563], [0.613, 1.972, 12.47], [1.098, 3.338, 17.935], [10.276, 10.17, 12.214], [6.769, 2.507, 9.508], [8.659, 2.157, 15.273], [2.776, 3.07, 13.324], [2.943, 5.078, 12.732], [7.618, 1.856, 17.93]]}, "structure_after_r2SCAN": {"cell_angstrom": [10.5, 10.5, 28.0], "elements": "Si O O Si O O O O O O O O O O Si O O O O Si O Si O Si O O O Si O O Si O Si Si O O O O O Si O O Si Si Si Si Si O O O O O O Si Si O O O Si Si Si Si O O O O O O Si Si O O O O O Hf O O Hf Hf O O O Hf Hf O Hf O Hf O O Hf O O O O O O O O O O Hf Hf O Hf O Hf Hf Hf O O Hf O O O O O O O O Hf O O O O O O Hf O O Hf O Hf Hf O Hf O Hf Hf Hf O O O Li O O O Li Li Pr Li O Li Pr O Li O", "tags": "01100000110010110111111101010010011001101110101111100110110000110000011012222112121222122211122222122121112111112111221112112121122211112221212211111111111111", "positions_angstrom": [[5.218, 5.362, 8.014], [4.724, 4.056, 15.288], [8.103, 3.903, 9.433], [4.324, 3.213, 6.125], [1.137, 1.319, 5.941], [6.629, 0.207, 6.143], [0.399, 10.289, 8.095], [4.559, 6.758, 7.455], [4.899, 7.497, 11.127], [7.03, 3.383, 14.848], [2.836, 3.386, 5.483], [2.194, 7.564, 6.671], [0.729, 8.506, 10.186], [7.838, 1.337, 8.261], [1.492, 2.094, 9.234], [8.049, 1.101, 10.76], [4.456, 1.588, 6.254], [9.017, 9.694, 9.423], [2.092, 8.289, 14.987], [0.817, 7.502, 14.259], [5.401, 5.418, 9.608], [3.844, 10.296, 9.207], [2.622, 0.861, 9.156], [7.953, 1.748, 12.252], [0.028, 6.51, 5.523], [5.973, 9.458, 12.643], [10.154, 7.907, 7.676], [10.585, 8.691, 11.692], [5.563, 3.87, 5.249], [4.366, 4.037, 7.548], [0.718, 4.634, 15.465], [4.326, 9.26, 6.302], [7.028, 4.199, 5.951], [8.741, 5.272, 8.984], [7.993, 6.761, 9.229], [3.38, 8.829, 8.667], [7.637, 2.713, 6.159], [4.34, 10.113, 10.717], [9.06, 8.021, 11.621], [1.472, 2.885, 6.22], [3.727, 6.569, 13.946], [7.146, 6.227, 11.602], [8.46, 6.752, 10.822], [0.607, 7.782, 6.353], [3.57, 8.098, 14.242], [0.201, 0.11, 6.474], [4.699, 8.965, 11.802], [4.968, 4.943, 12.124], [6.576, 5.325, 16.659], [0.882, 7.66, 12.662], [4.922, 1.485, 14.426], [1.792, 2.91, 7.811], [9.182, 0.542, 6.162], [5.596, 6.029, 11.121], [8.908, 0.835, 9.421], [9.522, 5.233, 7.572], [9.293, 2.606, 12.491], [1.704, 2.865, 10.607], [10.381, 8.952, 8.908], [7.81, 1.194, 6.659], [5.103, 0.162, 6.695], [3.623, 8.076, 7.242], [10.314, 1.705, 9.424], [7.831, 0.818, 13.605], [5.194, 0.178, 8.303], [0.514, 9.245, 5.638], [6.644, 5.122, 7.246], [0.252, 3.848, 5.746], [9.777, 5.136, 5.985], [6.123, 3.903, 16.125], [0.88, 5.93, 14.511], [8.309, 4.967, 5.263], [9.795, 10.464, 16.669], [6.304, 8.978, 20.718], [6.305, 6.259, 20.534], [2.807, 7.514, 22.116], [2.806, 6.26, 20.534], [6.56, 2.566, 12.059], [9.982, 6.036, 18.276], [6.302, 2.258, 22.107], [8.088, 5.401, 18.89], [4.552, 0.965, 22.472], [4.64, 10.549, 18.811], [8.053, 10.096, 21.004], [1.054, 4.851, 21.022], [2.801, 3.733, 20.725], [4.659, 8.836, 17.331], [8.05, 3.405, 22.542], [9.8, 2.258, 22.11], [9.803, 3.736, 20.729], [10.748, 3.414, 14.527], [3.153, 2.393, 15.294], [10.207, 8.317, 15.072], [8.052, 8.66, 22.538], [2.797, 1.01, 20.521], [9.807, 6.264, 20.54], [9.8, 1.011, 20.521], [2.805, 8.98, 20.718], [4.663, 8.932, 15.148], [1.051, 3.405, 22.543], [6.302, 1.007, 20.52], [2.173, 4.244, 16.077], [4.553, 4.848, 21.014], [2.644, 0.777, 18.4], [1.196, 5.067, 18.929], [6.214, 6.17, 18.395], [4.555, 8.662, 22.537], [2.994, 6.401, 18.457], [5.259, 3.349, 13.374], [6.099, 10.282, 14.433], [6.236, 10.489, 16.718], [4.53, 5.059, 18.874], [6.304, 7.512, 22.117], [9.634, 5.623, 10.461], [3.4, 2.102, 17.251], [1.796, 1.16, 14.761], [8.05, 0.964, 22.477], [4.557, 6.217, 22.489], [8.009, 10.32, 18.821], [2.745, 9.714, 17.106], [0.994, 2.088, 18.288], [4.554, 10.096, 21.0], [4.33, 7.813, 19.031], [10.091, 4.902, 16.61], [8.054, 6.217, 22.494], [1.28, 7.25, 17.691], [9.804, 8.983, 20.726], [9.427, 7.885, 17.639], [9.862, 1.058, 18.447], [6.304, 3.732, 20.723], [1.062, 6.218, 22.497], [2.8, 2.258, 22.109], [6.564, 7.993, 17.638], [6.447, 1.223, 18.289], [8.063, 9.153, 16.963], [4.002, 6.93, 16.802], [1.055, 10.098, 21.002], [1.049, 0.963, 22.478], [9.806, 7.515, 22.122], [0.829, 8.954, 16.806], [8.053, 4.85, 21.019], [5.943, 2.846, 17.334], [4.551, 3.406, 22.538], [1.058, 8.661, 22.536], [8.967, 9.388, 13.786], [3.45, 8.947, 12.843], [7.634, 9.152, 15.057], [0.877, 10.053, 18.804], [9.523, 3.735, 10.89], [3.697, 5.612, 15.508], [1.104, 1.866, 12.662], [1.968, 3.575, 17.881], [10.528, 10.164, 12.285], [6.84, 2.68, 9.934], [8.979, 2.23, 15.288], [3.217, 3.212, 13.323], [3.154, 5.226, 12.799], [8.364, 2.079, 17.611]]}, "notes_on_the_results": {"known_limit": "Where our DFT code holds a lanthanide's 4f shell in the core, it uses pslibrary's PAW files with an added f projector. That projector was set by agreement with VASP, so a repeat in VASP isn't wholly independent. "}, "run_times": ["melt and quench of 2 cells with the learned potential PET-MAD, 64 runs (158 atoms): 2,025 to 6,160 s each on 4 vCPUs (AMD EPYC, Intel Xeon).", "r²SCAN relaxation in our DFT code, 128 runs (158 atoms): 114 to 981 s each on 16 vCPUs (AMD EPYC, Intel Xeon).", "HSE06 single point in our DFT code, 4 runs (158 atoms): 711 to 928 s each on 16 vCPUs (Intel Xeon)."]}